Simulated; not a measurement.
{"formula": "Cs3RbMo2S8", "space_group": "P-3m1", "property": "relaxed structure and formation energy", "method": {"name": "r²SCAN+rVV10", "program": "dft"}, "notes": ["The hull is built from a list of measured and predicted phases of these elements, in the same method. Most of those were relaxed by a learned potential and then loosely by DFT, which in a few left the potential's cell as it was.", "In our tests the cohesive energies of 22 transition metals missed by 0.4 eV per atom on average, and a compound carries its elements' errors in proportion.", "A label such as Cs1 counts that element's sites, in the structure's order.", "The formation energy is relative to bcc Cs, bcc Rb, bcc Mo and orthorhombic S₈.", "Our list of phases has no other structure of this formula, so none was compared.", "The gap in r²SCAN+rVV10 is typically 20 to 30% too narrow, by our tests."], "caution": "Some of these results are doubtful; see the notes after them.", "structure": {"cell": {"a": 7.4, "c": 10.088}, "sites": [["Cs", "1a", 0, 0, 0], ["Cs", "2d", "1/3", "2/3", 0.3517], ["Rb", "1b", 0, 0, 0.5], ["Mo", "2d", "1/3", "2/3", 0.7942], ["S", "2d", "1/3", "2/3", 1.0079], ["S", "6i", 0.173, 0.827, 0.7185]], "relaxed_in": "r²SCAN+rVV10", "before_relaxation": {"source": "a calculated one from the Alexandria database", "space_group": "P-3m1", "cell": {"a": 7.533, "c": 10.846}, "sites": [["Cs", "1a", 0, 0, 0], ["Cs", "2d", "1/3", "2/3", 0.3081], ["Rb", "1b", 0, 0, 0.5], ["Mo", "2d", "1/3", "2/3", 0.7846], ["S", "2d", "1/3", "2/3", 0.9853], ["S", "6i", 0.1736, 0.8264, 0.717]]}}, "values": {"formation_energy_eV_per_atom": -1.111, "energy_above_hull_meV_per_atom": 65, "cohesive_energy_eV_per_atom": 3.95, "band_gap_eV": 2.02, "gap_is_direct": false, "least_direct_gap_eV": 2.05, "density_g_per_cm3": 3.24, "volume_Å3_per_atom": 34.17, "magnetic_order": "none", "dimensions_of_bonding": 3, "is_polar": false, "nearest_neighbours_Å": {"Mo–S": 2.16, "Rb–S": 3.13, "Cs–S": 3.47}, "neighbours": {"Cs1": "12 S (6 at 3.60 and 6 at 4.27 Å)", "Cs2": "10 S (1 at 3.47, 6 at 3.77 and 3 at 4.23 Å)", "Rb": "6 S at 3.13 Å [RbS₆ octahedron, angles 76 to 104°]", "Mo": "4 S (1 at 2.16 and 3 at 2.19 Å) [MoS₄ tetrahedron]", "S1": "1 Mo at 2.16 Å and 4 Cs (1 at 3.47 and 3 at 4.27 Å)", "S2": "1 Mo at 2.19 Å, 1 Rb at 3.13 Å and 4 Cs (1 at 3.60, 2 at 3.77 and 1 at 4.23 Å)"}, "lowest_mixture_of_other_formulas": [{"formula": "Cs2MoS4", "space_group": "Pnma", "share_of_atoms": 0.75, "formation_energy_eV_per_atom": -1.189, "structure_is_from": "the Materials Project"}, {"formula": "Rb2MoS4", "space_group": "Pnma", "share_of_atoms": 0.25, "formation_energy_eV_per_atom": -1.137, "structure_is_from": "the Materials Project"}], "energy_above_that_mixture_meV_per_atom": 65}, "notes_on_the_results": {"notes": ["DFT reaches this structure both by itself and after a learned potential has taken the relaxation's first steps. No distortion of lower symmetry was looked for, except any that an order of spins or orbitals brings, so the crystal may be unstable against one.", "The crystal's relaxation moved far from the starting structure.", "No moments survive from a start with parallel spins.", "The band gap is indirect, from Γ to M. The least direct gap lies at M."], "on_the_method": {"known_error": "On compounds with a large volume per atom in our tests, it missed measured formation enthalpies by 0.06 eV per atom and volumes by 1.7% on average. Its competing phases and elements may have used any of our builds. Put on one zero, their energies agreed within 0.13 meV per atom in nine of ten, but about one magnetic run in fifty ended in another state."}}, "run_times": {"relaxation_and_ground_state": ["The learned potential PET-MAD, first guess at the structure, which DFT may not use (14 atoms): 16 s on 4 vCPUs (Intel Xeon).", "r²SCAN+rVV10 single point, 3 runs (14 atoms): from 20 s (100 k-points) to 27 s (18 k-points, spin-polarised) on 4 vCPUs (Intel Xeon), summing to 73 s.", "r²SCAN+rVV10 relaxation, 3 runs (14 atoms, 18 k-points): from 15 s (6 steps) to 46 s (8 steps) on 4 vCPUs (Intel Xeon), summing to 78 s.", "r²SCAN+rVV10 single point with band energies (14 atoms, 18 k-points, bands at 25 k-points): 7 s on 16 vCPUs (Intel Xeon).", "r²SCAN+rVV10 single point with band energies (14 atoms, 18 k-points, bands at 12 k-points): 19 s on 4 vCPUs (Intel Xeon).", "Together these used 14 vCPU-minutes."]}}